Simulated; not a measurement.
{"formula": "Ti8C4O3", "space_group": "C2/m", "property": "relaxed structure and formation energy", "method": {"name": "r²SCAN", "program": "dft", "known_error": "On compounds other than oxides and halides in our tests, it missed measured formation enthalpies by 0.06 eV per atom and volumes by 1.6% on average. Its competing phases and elements may have used any of our builds. Put on one zero, their energies agreed within 0.13 meV per atom in nine of ten, but about one magnetic run in fifty ended in another state."}, "notes": ["A learned potential took the relaxation's first steps, and DFT finished it. No distortion of lower symmetry was looked for, except any that an order of spins or orbitals brings, so the crystal may be unstable against one.", "The hull is built from a list of measured and predicted phases of these elements, in the same method. Most of those were relaxed by a learned potential and then loosely by DFT, which in a few left the potential's cell as it was.", "In our tests the cohesive energies of 22 transition metals missed by 0.4 eV per atom on average, and a compound carries its elements' errors in proportion.", "The states at the Fermi level are averaged over about 0.1 eV.", "A label such as Ti1 counts that element's sites, in the structure's order.", "The formation energy is relative to ω-Ti (lower in r²SCAN than its usual form), graphite and O₂ molecules.", "Our list of phases has no other structure of this formula, so none was compared."], "structure": {"cell": {"a": 8.567, "b": 8.607, "c": 6.041, "beta": 134.81}, "sites": [["Ti", "4g", 0, 0.2373, 0], ["Ti", "4h", 0, 0.2587, 0.5], ["Ti", "4i", 0.2509, 0, 0.4848], ["Ti", "4i", 0.2571, 0, 0.012], ["C", "2a", 0, 0, 0], ["C", "2d", 0, 0.5, 0.5], ["C", "4e", 0.25, 0.25, 0], ["O", "2b", 0, 0.5, 0], ["O", "4f", 0.25, 0.25, 0.5]], "relaxed_in": "r²SCAN", "before_relaxation": {"source": "a calculated one from the Alexandria database", "space_group": "C2/m", "cell": {"a": 8.603, "b": 8.644, "c": 6.072, "beta": 134.84}, "sites": [["Ti", "4g", 0, 0.2376, 0], ["Ti", "4h", 0, 0.2585, 0.5], ["Ti", "4i", 0.2514, 0, 0.4851], ["Ti", "4i", 0.2567, 0, 0.0119], ["C", "2a", 0, 0, 0], ["C", "2d", 0, 0.5, 0.5], ["C", "4e", 0.25, 0.25, 0], ["O", "2b", 0, 0.5, 0], ["O", "4f", 0.25, 0.25, 0.5]]}}, "values": {"formation_energy_eV_per_atom": -1.717, "energy_above_hull_meV_per_atom": 39, "cohesive_energy_eV_per_atom": 6.81, "band_gap_eV": 0.0, "states_at_fermi_level_per_eV_per_atom": 0.42, "unenhanced_sommerfeld_coefficient_mJ_per_K2_per_mol_of_atoms": 0.99, "density_g_per_cm3": 5.03, "volume_Å3_per_atom": 10.53, "magnetic_order": "none", "dimensions_of_bonding": 3, "is_polar": false, "nearest_neighbours_Å": {"Ti–C": 2.04, "Ti–O": 2.13}, "neighbours": {"Ti1": "3 C (1 at 2.04 and 2 at 2.14 Å) and 3 O (2 at 2.15 and 1 at 2.26 Å) [TiC₃O₃ octahedron]", "Ti2": "3 C (1 at 2.08 and 2 at 2.14 Å), 2 O at 2.14 Å and 12 Ti at 2.93 to 3.14 Å", "Ti3": "2 C at 2.07 and 2.08 Å, 3 O (2 at 2.15 and 1 at 2.21 Å) and 12 Ti at 2.89 to 3.16 Å", "Ti4": "4 C (1 at 2.09 and 3 at 2.15 Å), 1 O at 2.13 Å and 12 Ti at 2.89 to 3.15 Å", "C1 and C2": "6 Ti at 2.04 to 2.15 Å", "C3": "6 Ti (4 at 2.14 and 2 at 2.15 Å)", "O1": "6 Ti (2 at 2.13, 2 at 2.21 and 2 at 2.26 Å)", "O2": "6 Ti (2 at 2.14 and 4 at 2.15 Å)"}, "lowest_mixture_of_other_formulas": [{"formula": "Ti6C3O2", "space_group": "C2/m", "share_of_atoms": 0.733, "formation_energy_eV_per_atom": -1.682, "structure_is_from": "Alexandria"}, {"formula": "Ti2CO", "space_group": "R-3m", "share_of_atoms": 0.267, "formation_energy_eV_per_atom": -1.957, "structure_is_from": "our own calculations"}], "energy_above_that_mixture_meV_per_atom": 39}, "notes_on_the_results": {"notes": ["Through its 2 to 4 C and 1 to 3 O, each Ti shares edges with 8 to 12 Ti, and corners with 6 to 9 Ti (Ti–C/O–Ti 93 to 180°).", "The relaxed crystal is itself among the listed phases, one from Alexandria.", "No lower state came from starting with parallel spins."]}, "run_times": {"relaxation_and_ground_state": ["The learned potential PET-MAD, first guess at the structure, which DFT may not use (15 atoms): 11 s on 4 vCPUs (AMD EPYC).", "r²SCAN single point, 2 runs (15 atoms): 9 s (192 k-points, light settings) and 14 s (4×4×4 k-mesh, spin-polarised) on 4 vCPUs (AMD EPYC).", "r²SCAN single point, 3 runs (15 atoms): from 7 s (192 k-points, spin-polarised, light settings) to 10 s (8×8×8 k-mesh) on 16 vCPUs (AMD EPYC), summing to 25 s.", "r²SCAN relaxation (15 atoms, 6×6×6 k-mesh, 6 steps): 10 s on 16 vCPUs (AMD EPYC).", "r²SCAN single point with band energies (15 atoms, 300 k-points, bands at 400 k-points): 21 s on 16 vCPUs (AMD EPYC).", "Together these used 17 vCPU-minutes."]}}